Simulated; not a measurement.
{"material": "amorphous SiO₂/largely crystalline HfO₂ with an oxide layer of 50% Mg and 50% Y", "family": "dipole layers between amorphous silica and largely crystalline hafnia", "design": {"dopant": "Mg", "codopant": "Y", "share": 50}, "added_cations_1e14_per_cm2": {"Mg": 3.63, "Y": 3.63}, "method": "Learned potentials made this structure. NEP89 quenched the two films, and PET-MAD relaxed them, and then, with every mass set to 25 u, melted the middle of the stack at 5000 K, held it at 3200 K for 4.5 ps, cooled it to 1400 K in 9 ps and then to 100 K, and relaxed it. r²SCAN at 500 eV (PAW, Γ point, dipole correction) then relaxed it for up to 12 steps, towards 0.12 eV/Å. Atoms tagged 0 stayed where the potentials put them, and those tagged 2 moved as one body. The undoped stacks' and crystalline oxides' values were calculated beforehand in the DFT code, with the same PAW files. A threshold shift is the vacuum step of a blank, which is the same stack with a layer of HfO₂, less this stack's.", "check_against_measurements": "This method missed its check: for six elements, differences between mean shifts were 0.32 V off, where 0.25 was allowed and predicting no change gives 0.44. That supports a large change's direction, and not its size. The other quantities are unchecked. Measured with Y alone, in other stacks: −0.14 V for 0.1 nm of its oxide, and −0.22 V for 0.7 nm (Zheng et al., IEEE Transactions on Electron Devices, 2022).", "limits": "There is no silicon channel, gate metal or fixed charge, and the layer was put at the interface by hand. The potentials have no explicit long-range electrostatics. PET-MAD's energies favour large dipoles more than r²SCAN's do, so it probably exaggerates differences between layers. The slab's free faces can set its gap. The melt's height is fixed by an assumed volume for each oxide, which the added thickness mostly repeats.", "note": "This is one small glass. Its step scatters from glass to glass by 0.6 to 1.2 V, depending on the layer, so only the mean of many is a prediction. A state's shares are as the DFT code divides it among the atoms, and another division would give other shares.", "zero_of_the_shifts": "The blank only adds HfO₂ to HfO₂, which should shift nothing, yet its vacuum step lies 0.26 ± 0.05 V from that of the stack with no layer, for an unknown cause. So the zero of these shifts is unsure by about that much, and those from the blank were mostly more negative than the measured ones.", "threshold_shift_of_all_cells_V": {"mean": -0.422, "standard_error": 0.072, "cells": 128, "mean_from_the_stack_with_no_layer": -0.158}, "r2SCAN": {"vacuum_step_hafnia_less_silica_eV": -2.216, "slab_gap_eV": 3.795, "highest_filled_state_shares": {"Si": 0.03, "O": 0.95, "Hf": 0.0, "Mg": 0.02, "Y": 0.0}, "lowest_empty_state_shares": {"Si": 0.0, "O": 0.39, "Hf": 0.6, "Mg": 0.0, "Y": 0.0}, "threshold_shift_V": 0.743, "largest_force_left_eV_per_angstrom": 0.106, "dopants": {"Mg": {"effective_coordination_number": 3.99, "oxygen_bond_angstrom": 2.014, "share_of_its_oxygens_on_Si": 0.4, "share_of_its_oxygens_on_Hf": 0.73}, "Y": {"effective_coordination_number": 5.36, "oxygen_bond_angstrom": 2.273, "share_of_its_oxygens_on_Si": 0.5, "share_of_its_oxygens_on_Hf": 0.5}}, "Si_O_Si_bridges": 41, "oxygens_on_one_Si": 14, "O_O_bonds": 0}, "structure_from_the_learned_potentials": {"cell_angstrom": [10.5, 10.5, 29.0], "elements": "Si Si O O O O O Si O O Si O O O Si O O O Si O O Si Si O O O O Si O O O O Si O Si O Si O Si O O O O O Si O Si Si Si O O Si Si O O O O O O Si O O O O O Si O Si Si O Si O O O O Hf O Hf Hf Hf O O O O O O Hf Hf Hf O O O Hf Hf Hf O O O O O Hf O O O O Hf Hf O O Hf O Hf O O O Hf Hf O O O Hf Hf O O Hf O Hf Hf O Hf O Hf O O O O O O O O O O O O O O O Mg Y Y O Mg Mg O Y O Y O O Mg O O", "tags": "000111010100000011001001000110110001111011011111100000000101101100010110222122122112112112122112112122221111222212121212121111222122111111112222111111111111111111", "positions_angstrom": [[7.484, 8.54, 6.431], [7.099, 0.85, 6.42], [1.597, 6.34, 6.089], [5.434, 10.175, 12.109], [8.735, 2.631, 12.834], [10.33, 0.629, 11.422], [4.735, 9.194, 9.098], [1.721, 7.815, 11.275], [6.748, 2.186, 5.553], [0.173, 8.357, 11.25], [2.865, 2.581, 6.556], [6.34, 3.605, 7.664], [8.898, 7.745, 6.478], [1.711, 3.65, 6.119], [1.023, 4.974, 6.73], [5.766, 0.5, 7.319], [6.892, 2.451, 14.43], [7.02, 6.895, 11.71], [5.43, 6.338, 6.195], [4.28, 2.982, 5.916], [6.421, 2.064, 11.758], [6.027, 9.98, 8.57], [9.657, 0.68, 8.25], [0.424, 3.143, 11.54], [5.428, 6.012, 7.81], [2.886, 7.628, 8.046], [1.308, 4.886, 8.332], [5.672, 2.346, 15.577], [1.706, 6.343, 10.516], [9.919, 5.189, 6.539], [6.696, 0.229, 9.839], [10.035, 4.978, 13.292], [6.574, 5.019, 8.447], [10.076, 2.051, 9.044], [5.82, 3.424, 6.123], [4.448, 1.335, 10.15], [5.697, 0.801, 11.02], [4.422, 3.03, 14.805], [6.096, 5.579, 11.555], [6.456, 7.503, 5.765], [2.762, 4.865, 13.721], [9.831, 5.376, 10.427], [7.07, 8.876, 7.979], [4.612, 5.98, 12.125], [7.12, 2.946, 12.876], [6.295, 4.958, 10.048], [10.211, 3.444, 12.98], [3.389, 4.217, 15.072], [9.697, 9.712, 10.922], [3.097, 2.569, 8.156], [2.08, 8.963, 5.96], [1.762, 10.338, 6.79], [2.645, 7.499, 6.441], [8.332, 1.097, 7.44], [2.472, 10.2, 8.234], [7.482, 9.965, 5.619], [10.321, 6.966, 8.489], [2.614, 8.839, 10.463], [4.007, 6.961, 5.752], [0.5, 5.803, 9.447], [0.331, 2.615, 14.238], [2.395, 1.121, 6.035], [9.52, 9.944, 9.325], [3.419, 3.72, 10.519], [0.201, 0.15, 7.119], [9.241, 6.435, 7.368], [7.943, 5.784, 8.059], [0.407, 1.887, 10.509], [3.154, 8.936, 8.968], [8.492, 9.299, 11.856], [3.257, 2.361, 9.757], [5.884, 4.93, 5.467], [5.424, 4.181, 21.516], [5.426, 7.681, 21.51], [7.951, 0.687, 21.711], [0.49, 7.67, 19.281], [7.948, 7.686, 21.708], [4.167, 0.681, 23.094], [5.625, 0.7, 19.404], [9.417, 4.183, 23.106], [2.697, 7.678, 21.701], [4.052, 1.784, 18.65], [2.382, 3.885, 16.294], [0.176, 0.694, 21.512], [9.363, 9.202, 19.444], [10.301, 7.932, 17.186], [4.168, 4.179, 23.099], [7.946, 2.367, 17.818], [3.695, 6.866, 13.97], [5.457, 2.433, 23.474], [10.456, 9.662, 15.132], [0.173, 4.181, 21.523], [9.417, 7.684, 23.095], [8.869, 8.412, 15.668], [9.909, 4.493, 19.464], [3.018, 2.427, 23.528], [1.424, 9.531, 19.924], [9.27, 6.454, 19.319], [0.209, 9.436, 23.457], [7.044, 0.599, 18.026], [1.585, 9.432, 21.99], [0.175, 7.68, 21.512], [2.701, 0.684, 21.703], [3.018, 9.429, 23.515], [6.185, 3.156, 16.942], [2.701, 0.282, 18.636], [5.936, 4.385, 19.146], [0.504, 4.044, 17.982], [8.267, 5.939, 23.527], [9.42, 0.685, 23.097], [5.428, 0.691, 21.514], [1.581, 2.431, 22.002], [4.175, 9.759, 19.439], [5.457, 9.432, 23.461], [6.497, 2.541, 19.858], [6.833, 5.934, 21.999], [1.417, 8.971, 16.418], [7.949, 4.184, 21.72], [5.138, 8.13, 14.462], [3.019, 5.934, 23.525], [3.442, 6.396, 17.278], [6.836, 9.436, 21.998], [1.562, 1.908, 19.628], [7.459, 8.183, 17.156], [7.874, 7.895, 19.05], [7.939, 4.311, 18.543], [4.166, 7.678, 23.089], [1.581, 5.928, 22.002], [8.27, 9.434, 23.526], [10.348, 0.559, 19.451], [0.208, 5.936, 23.473], [6.833, 2.435, 22.004], [2.133, 7.669, 18.111], [3.141, 9.959, 16.835], [6.613, 9.248, 19.902], [2.267, 7.554, 12.741], [4.872, 7.552, 17.754], [7.672, 9.864, 14.921], [1.169, 5.851, 19.927], [4.036, 4.838, 18.529], [8.269, 2.434, 23.533], [5.457, 5.932, 23.466], [0.209, 2.431, 23.476], [2.698, 4.18, 21.717], [6.517, 6.198, 19.8], [6.791, 4.497, 12.605], [4.283, 5.542, 15.562], [0.441, 3.333, 16.116], [9.171, 6.579, 12.151], [5.505, 9.313, 16.298], [9.247, 2.176, 16.368], [2.874, 4.974, 11.715], [4.908, 7.993, 19.678], [2.535, 7.456, 15.562], [6.737, 8.769, 12.999], [0.781, 0.128, 17.711], [9.199, 1.011, 14.55], [5.366, 0.832, 15.85], [9.31, 2.268, 19.372], [2.51, 3.406, 18.417], [1.917, 1.538, 10.192], [8.496, 7.346, 14.14]]}, "structure_after_r2SCAN": {"cell_angstrom": [10.5, 10.5, 29.0], "elements": "Si Si O O O O O Si O O Si O O O Si O O O Si O O Si Si O O O O Si O O O O Si O Si O Si O Si O O O O O Si O Si Si Si O O Si Si O O O O O O Si O O O O O Si O Si Si O Si O O O O Hf O Hf Hf Hf O O O O O O Hf Hf Hf O O O Hf Hf Hf O O O O O Hf O O O O Hf Hf O O Hf O Hf O O O Hf Hf O O O Hf Hf O O Hf O Hf Hf O Hf O Hf O O O O O O O O O O O O O O O Mg Y Y O Mg Mg O Y O Y O O Mg O O", "tags": "000111010100000011001001000110110001111011011111100000000101101100010110222122122112112112122112112122221111222212121212121111222122111111112222111111111111111111", "positions_angstrom": [[7.484, 8.54, 6.431], [7.099, 0.85, 6.42], [1.597, 6.34, 6.089], [5.479, 10.394, 12.127], [8.708, 2.657, 12.591], [10.469, 0.677, 11.425], [4.735, 9.194, 9.098], [1.563, 7.858, 11.249], [6.748, 2.186, 5.553], [-0.004, 8.381, 11.264], [2.865, 2.581, 6.556], [6.34, 3.605, 7.664], [8.898, 7.745, 6.478], [1.711, 3.65, 6.119], [1.023, 4.974, 6.73], [5.766, 0.5, 7.319], [6.73, 2.537, 14.133], [6.959, 7.024, 11.487], [5.43, 6.338, 6.195], [4.28, 2.982, 5.916], [6.399, 2.292, 11.48], [6.027, 9.98, 8.57], [9.657, 0.68, 8.25], [0.492, 3.207, 11.439], [5.428, 6.012, 7.81], [2.886, 7.628, 8.046], [1.308, 4.886, 8.332], [5.437, 2.326, 15.162], [1.584, 6.36, 10.533], [9.919, 5.189, 6.539], [6.729, 0.208, 9.834], [10.013, 4.851, 13.333], [6.574, 5.019, 8.447], [10.076, 2.051, 9.044], [5.82, 3.424, 6.123], [4.483, 1.298, 10.023], [5.735, 0.909, 10.942], [4.215, 3.045, 14.388], [6.063, 5.679, 11.445], [6.456, 7.503, 5.765], [2.543, 4.902, 13.505], [9.766, 5.274, 10.339], [7.07, 8.876, 7.979], [4.58, 5.986, 12.038], [7.124, 3.065, 12.655], [6.26, 4.944, 10.018], [10.217, 3.355, 12.866], [3.16, 4.166, 14.81], [9.665, 9.83, 10.987], [3.097, 2.569, 8.156], [2.08, 8.963, 5.96], [1.762, 10.338, 6.79], [2.645, 7.499, 6.441], [8.332, 1.097, 7.44], [2.472, 10.2, 8.234], [7.482, 9.965, 5.619], [10.321, 6.966, 8.489], [2.502, 8.832, 10.422], [4.007, 6.961, 5.752], [0.453, 5.774, 9.421], [0.284, 2.364, 14.004], [2.395, 1.121, 6.035], [9.466, 9.994, 9.383], [3.524, 3.704, 10.49], [0.201, 0.15, 7.119], [9.241, 6.435, 7.368], [7.943, 5.784, 8.059], [0.478, 1.914, 10.454], [3.154, 8.936, 8.968], [8.509, 9.799, 12.092], [3.311, 2.358, 9.727], [5.884, 4.93, 5.467], [5.08, 4.071, 21.176], [5.082, 7.571, 21.169], [7.607, 0.577, 21.37], [0.216, 7.552, 18.941], [7.604, 7.576, 21.367], [3.823, 0.571, 22.753], [5.313, 0.634, 19.075], [9.073, 4.073, 22.765], [2.353, 7.568, 21.36], [3.764, 1.77, 18.362], [2.17, 3.706, 15.995], [-0.168, 0.584, 21.172], [9.042, 9.063, 19.093], [10.195, 7.818, 16.883], [3.824, 4.069, 22.758], [7.67, 2.211, 17.36], [3.611, 6.851, 13.811], [5.113, 2.323, 23.133], [10.332, 9.527, 14.825], [-0.171, 4.071, 21.182], [9.073, 7.574, 22.754], [8.733, 8.318, 15.47], [9.602, 4.356, 19.088], [2.674, 2.317, 23.188], [1.086, 9.449, 19.596], [8.992, 6.326, 18.926], [-0.135, 9.326, 23.116], [6.659, 0.467, 17.609], [1.241, 9.322, 21.649], [-0.169, 7.57, 21.171], [2.357, 0.574, 21.362], [2.674, 9.319, 23.174], [5.89, 3.07, 16.593], [2.385, 0.288, 18.379], [5.696, 4.244, 18.752], [0.215, 3.91, 17.631], [7.923, 5.829, 23.186], [9.076, 0.575, 22.756], [5.084, 0.581, 21.174], [1.237, 2.321, 21.662], [3.819, 9.765, 19.221], [5.113, 9.322, 23.12], [6.216, 2.426, 19.524], [6.489, 5.824, 21.658], [1.28, 8.933, 16.14], [7.605, 4.074, 21.379], [5.066, 8.101, 14.255], [2.675, 5.824, 23.184], [3.3, 6.412, 17.045], [6.492, 9.326, 21.657], [1.224, 1.864, 19.353], [7.301, 8.031, 16.882], [7.528, 7.72, 18.784], [7.68, 4.161, 18.127], [3.822, 7.568, 22.748], [1.237, 5.818, 21.661], [7.926, 9.324, 23.185], [9.999, 0.405, 19.118], [-0.136, 5.826, 23.132], [6.489, 2.325, 21.664], [1.982, 7.63, 17.925], [2.932, 9.978, 16.603], [6.279, 9.164, 19.564], [2.151, 7.643, 12.7], [4.741, 7.55, 17.509], [7.531, 9.795, 14.788], [0.875, 5.723, 19.579], [3.794, 4.793, 18.227], [7.925, 2.324, 23.192], [5.113, 5.822, 23.125], [-0.135, 2.321, 23.135], [2.354, 4.07, 21.376], [6.279, 6.022, 19.489], [6.956, 4.68, 12.465], [4.086, 5.456, 15.36], [0.222, 3.086, 15.84], [9.023, 6.286, 12.113], [5.455, 9.378, 16.056], [8.983, 1.957, 15.962], [2.802, 4.961, 11.567], [4.505, 8.015, 19.388], [2.437, 7.436, 15.378], [6.66, 8.808, 12.843], [0.507, 0.071, 17.402], [9.124, 0.743, 14.03], [5.132, 0.801, 15.348], [8.968, 2.105, 18.956], [2.259, 3.389, 18.103], [1.979, 1.543, 10.17], [8.344, 7.298, 13.919]]}, "run_times": ["melt and quench of 2 cells with the learned potential PET-MAD, 64 runs (162 atoms): 3,751 to 5,517 s each on 4 vCPUs (AMD EPYC).", "r²SCAN relaxation, 128 runs (162 atoms): 134 to 1,151 s each on 16 vCPUs (AMD EPYC, Intel Xeon).", "HSE06 single point, 4 runs (162 atoms): 426 to 586 s each on 16 vCPUs (AMD EPYC)."]}